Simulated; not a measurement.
{"material": "amorphous SiO₂/largely crystalline HfO₂ with an oxide layer of 75% Pm and 25% Eu", "family": "dipole layers between amorphous silica and largely crystalline hafnia", "design": {"dopant": "Eu", "codopant": "Pm", "share": 75}, "added_cations_1e14_per_cm2": {"Eu": 1.81, "Pm": 5.44}, "method": "Learned potentials made this structure. NEP89 quenched the two films, and PET-MAD relaxed them, and then, with every mass set to 25 u, melted the middle of the stack at 5000 K, held it at 3200 K for 4.5 ps, cooled it to 1400 K in 9 ps and then to 100 K, and relaxed it. r²SCAN in VASP at 420 eV (PAW, Γ point, dipole correction) then relaxed it for up to 12 steps, towards 0.12 eV/Å. Atoms tagged 0 stayed where the potentials put them, and those tagged 2 moved as one body. A threshold shift is the vacuum step of a blank, which is the same stack with a layer of HfO₂, less this stack's. The learned potential is poor for open 4f shells, so it melted Y in place of Eu, and only the DFT relaxation tells the two apart. There Eu is trivalent, with its 4f electrons held in the core, so their levels are left out of the gap. The learned potential is poor for open 4f shells, so it melted La in place of Pm, and only the DFT relaxation tells the two apart. There Pm is trivalent, with its 4f electrons held in the core, so their levels are left out of the gap. Our DFT code has no PAW file of Eu, Gd or Yb with 4f in the core, so VASP calculated these cells. The undoped ones are our DFT code's.", "check_against_measurements": "This method missed its check: for six elements, differences between mean shifts were 0.32 V off, where 0.25 was allowed and predicting no change gives 0.44. That supports a large change's direction, and not its size. The other quantities are unchecked. No measured shift was compared for Eu. No measured shift was compared for Pm.", "limits": "There is no silicon channel, gate metal or fixed charge, and the layer was put at the interface by hand. The potentials have no explicit long-range electrostatics. PET-MAD's energies favour large dipoles more than r²SCAN's do, so it probably exaggerates differences between layers. The slab's free faces can set its gap. The melt's height is fixed by an assumed volume for each oxide, which the added thickness mostly repeats.", "note": "This is one small glass. Its step scatters from glass to glass by 0.6 to 1.2 V, depending on the layer, so only the mean of many is a prediction. A state's shares are of its weight inside VASP's PAW spheres, and another division would give other shares.", "caution": "Some of these results are doubtful; see the notes after them.", "zero_of_the_shifts": "The blank only adds HfO₂ to HfO₂, which should shift nothing, yet its vacuum step lies 0.26 ± 0.05 V from that of the stack with no layer, for an unknown cause. So the zero of these shifts is unsure by about that much, and those from the blank were mostly more negative than the measured ones.", "threshold_shift_of_all_cells_V": {"mean": -0.5, "standard_error": 0.063, "cells": 128, "mean_from_the_stack_with_no_layer": -0.236}, "r2SCAN": {"vacuum_step_hafnia_less_silica_eV": -1.559, "slab_gap_eV": 3.967, "highest_filled_state_shares": {"O": 0.92, "Si": 0.0, "Hf": 0.01, "Pm": 0.06, "Eu": 0.01}, "lowest_empty_state_shares": {"O": 0.14, "Si": 0.0, "Hf": 0.86, "Pm": 0.0, "Eu": 0.0}, "threshold_shift_V": -0.295, "largest_force_left_eV_per_angstrom": 0.151, "dopants": {"Eu": {"effective_coordination_number": 5.31, "oxygen_bond_angstrom": 2.347, "share_of_its_oxygens_on_Si": 0.4, "share_of_its_oxygens_on_Hf": 0.6}, "Pm": {"effective_coordination_number": 5.1, "oxygen_bond_angstrom": 2.334, "share_of_its_oxygens_on_Si": 0.39, "share_of_its_oxygens_on_Hf": 0.57}}, "Si_O_Si_bridges": 43, "oxygens_on_one_Si": 10, "O_O_bonds": 0}, "structure_from_the_learned_potentials": {"cell_angstrom": [10.5, 10.5, 29.0], "elements": "O O O O O O O O O O Si O O Si O Si O Si Si Si O O Si O Si Si O O O O O O O O O Si Si Si Si O O O O Si Si Si Si O O O O O O Si O Si Si Si O Si Si O O O Si O O O O O O O Hf O O Hf O O O Hf Hf O Hf O Hf Hf Hf Hf O Hf O O Hf O O O Hf Hf Hf O O O O O O O O O O O O Hf Hf O Hf Hf O O O Hf O O Hf O O O O O Hf O O O O O O Hf O O Hf O O O O Hf O O O Pm O O O O O O O Pm Pm O O Pm Pm Pm Eu Eu", "tags": "00000010100110011001011100111000000101111111001101010010101110101011111111121122221111221121212211222221111222121122121111112121212212212211222211111111111111111111", "positions_angstrom": [[5.554, 1.892, 6.053], [6.562, 4.452, 5.545], [10.26, 9.547, 7.49], [0.335, 1.472, 8.609], [4.855, 10.169, 7.417], [3.696, 0.195, 5.077], [2.245, 5.577, 12.302], [0.95, 10.071, 5.163], [0.578, 8.152, 12.097], [6.982, 8.707, 7.518], [5.445, 3.518, 6.347], [5.024, 7.257, 13.777], [4.515, 0.161, 11.679], [2.313, 3.588, 5.981], [0.058, 5.784, 7.756], [4.824, 6.624, 9.713], [4.854, 7.421, 11.151], [0.138, 5.9, 6.141], [1.889, 1.726, 8.213], [5.906, 7.495, 12.491], [4.656, 7.613, 8.322], [9.788, 4.815, 10.15], [2.298, 5.239, 10.726], [7.62, 3.711, 9.786], [2.177, 0.62, 5.537], [10.296, 10.442, 8.819], [8.571, 4.317, 12.432], [0.639, 9.595, 9.93], [9.261, 2.184, 11.17], [8.821, 9.131, 5.46], [3.919, 3.954, 5.889], [5.776, 3.847, 7.937], [0.394, 7.495, 5.792], [2.238, 0.575, 7.145], [6.264, 9.827, 5.277], [5.946, 10.146, 11.26], [7.304, 8.705, 5.905], [2.612, 2.356, 10.886], [10.382, 6.103, 9.364], [2.119, 6.581, 14.771], [8.788, 0.273, 9.305], [6.231, 5.862, 9.662], [3.842, 4.57, 14.073], [4.236, 3.059, 13.389], [7.601, 5.665, 5.987], [6.919, 4.729, 8.741], [8.575, 0.703, 10.86], [6.489, 9.0, 12.287], [7.612, 5.646, 7.609], [3.685, 5.501, 9.911], [9.173, 5.46, 5.54], [9.184, 9.835, 11.563], [2.057, 3.175, 7.528], [10.387, 9.056, 5.948], [1.364, 6.317, 9.954], [5.102, 0.3, 5.933], [8.113, 5.529, 13.47], [5.566, 8.991, 8.283], [1.769, 3.713, 10.492], [10.149, 8.659, 10.914], [8.801, 3.768, 10.912], [7.103, 7.134, 5.45], [7.202, 6.496, 12.521], [1.957, 2.213, 5.114], [2.3, 5.229, 13.928], [1.336, 4.87, 5.631], [5.903, 9.515, 9.752], [9.368, 6.282, 14.229], [3.744, 3.021, 11.822], [9.593, 7.472, 9.901], [2.934, 1.64, 9.45], [7.042, 0.846, 11.273], [4.911, 3.122, 18.389], [8.365, 9.782, 19.895], [8.224, 6.515, 20.16], [1.257, 7.22, 22.391], [10.104, 1.524, 18.277], [4.668, 4.408, 20.04], [8.257, 5.854, 23.867], [10.007, 4.554, 23.496], [4.759, 1.97, 22.394], [4.759, 5.851, 23.863], [10.091, 5.835, 19.639], [1.047, 9.717, 19.688], [10.009, 0.464, 16.361], [6.649, 9.235, 16.514], [6.505, 9.803, 23.493], [6.51, 4.558, 23.494], [2.831, 6.897, 18.227], [6.717, 0.388, 19.755], [6.506, 8.331, 22.101], [1.152, 4.506, 19.606], [1.256, 1.969, 22.395], [1.299, 1.712, 20.302], [1.256, 8.66, 23.916], [8.255, 0.601, 23.87], [4.578, 7.971, 18.402], [9.98, 0.39, 19.92], [10.005, 9.805, 23.494], [3.008, 3.08, 22.109], [10.007, 3.081, 22.108], [8.254, 8.66, 23.913], [4.76, 3.411, 23.92], [3.3, 1.73, 18.06], [8.832, 2.324, 16.296], [3.265, 4.346, 18.009], [4.792, 1.425, 20.19], [4.754, 0.601, 23.866], [10.007, 8.33, 22.104], [3.007, 8.332, 22.104], [3.205, 9.499, 18.524], [8.256, 7.219, 22.389], [2.912, 5.463, 19.724], [5.75, 0.175, 15.532], [4.756, 7.219, 22.389], [3.008, 4.554, 23.496], [1.31, 1.496, 16.025], [1.258, 5.85, 23.864], [9.988, 0.149, 14.442], [6.368, 5.673, 19.798], [6.912, 3.978, 18.966], [5.484, 3.713, 16.584], [1.332, 8.262, 18.359], [1.198, 7.031, 20.22], [8.258, 3.412, 23.92], [10.25, 7.003, 17.936], [10.004, 5.802, 21.908], [3.447, 1.943, 14.262], [8.257, 1.968, 22.396], [8.476, 9.839, 16.877], [1.256, 3.408, 23.923], [3.0, 0.553, 21.909], [4.726, 7.046, 20.266], [3.007, 5.804, 21.909], [10.003, 0.552, 21.91], [2.884, 0.636, 19.721], [4.757, 8.659, 23.917], [6.504, 0.553, 21.909], [8.377, 2.749, 18.263], [6.034, 9.41, 18.514], [1.254, 0.6, 23.868], [6.509, 5.803, 21.906], [6.51, 3.082, 22.106], [3.006, 9.806, 23.494], [6.626, 1.595, 18.108], [7.234, 7.449, 15.859], [7.32, 4.954, 14.806], [1.376, 3.306, 17.429], [9.404, 4.519, 18.072], [1.793, 1.223, 11.69], [2.246, 9.731, 13.938], [5.81, 2.957, 13.348], [4.694, 8.253, 16.425], [8.296, 1.852, 20.208], [5.897, 6.411, 17.984], [0.49, 8.239, 14.428], [6.714, 2.316, 15.223], [0.904, 9.324, 16.69], [1.271, 4.077, 14.427], [0.925, 1.875, 13.731], [2.705, 9.434, 11.782], [3.362, 0.063, 15.815], [5.302, 6.088, 15.577], [8.714, 6.048, 16.371]]}, "structure_after_r2SCAN": {"cell_angstrom": [10.5, 10.5, 29.0], "elements": "O O O O O O O O O O Si O O Si O Si O Si Si Si O O Si O Si Si O O O O O O O O O Si Si Si Si O O O O Si Si Si Si O O O O O O Si O Si Si Si O Si Si O O O Si O O O O O O O Hf O O Hf O O O Hf Hf O Hf O Hf Hf Hf Hf O Hf O O Hf O O O Hf Hf Hf O O O O O O O O O O O O Hf Hf O Hf Hf O O O Hf O O Hf O O O O O Hf O O O O O O Hf O O Hf O O O O Hf O O O Pm O O O O O O O Pm Pm O O Pm Pm Pm Eu Eu", "tags": "00000010100110011001011100111000000101111111001101010010101110101011111111121122221111221121212211222221111222121122121111112121212212212211222211111111111111111111", "positions_angstrom": [[5.554, 1.892, 6.053], [6.562, 4.452, 5.545], [10.26, 9.547, 7.49], [0.335, 1.472, 8.609], [4.855, 10.169, 7.417], [3.696, 0.195, 5.077], [2.374, 5.651, 12.134], [0.95, 10.071, 5.163], [0.533, 8.105, 12.062], [6.982, 8.707, 7.518], [5.445, 3.518, 6.347], [4.865, 7.156, 13.709], [4.401, 0.066, 11.642], [2.313, 3.588, 5.981], [0.058, 5.784, 7.756], [4.811, 6.6, 9.663], [4.768, 7.39, 11.094], [0.138, 5.9, 6.141], [1.889, 1.726, 8.213], [5.765, 7.446, 12.446], [4.656, 7.613, 8.322], [9.801, 4.779, 10.146], [2.316, 5.241, 10.587], [7.636, 3.686, 9.74], [2.177, 0.62, 5.537], [10.296, 10.442, 8.819], [8.477, 4.31, 12.37], [0.61, 9.567, 9.94], [9.202, 2.139, 11.172], [8.821, 9.131, 5.46], [3.919, 3.954, 5.889], [5.776, 3.847, 7.937], [0.394, 7.495, 5.792], [2.238, 0.575, 7.145], [6.264, 9.827, 5.277], [5.861, 10.097, 11.268], [7.304, 8.705, 5.905], [2.498, 2.342, 10.884], [10.364, 6.077, 9.354], [1.802, 6.405, 14.616], [8.775, 0.269, 9.29], [6.235, 5.859, 9.663], [3.578, 4.444, 14.081], [4.033, 2.944, 13.436], [7.601, 5.665, 5.987], [6.919, 4.729, 8.741], [8.507, 0.662, 10.85], [6.374, 8.954, 12.317], [7.612, 5.646, 7.609], [3.686, 5.453, 9.743], [9.173, 5.46, 5.54], [9.107, 9.77, 11.524], [2.057, 3.175, 7.528], [10.387, 9.056, 5.948], [1.362, 6.336, 9.875], [5.102, 0.3, 5.933], [7.97, 5.476, 13.406], [5.566, 8.991, 8.283], [1.756, 3.72, 10.401], [10.087, 8.613, 10.886], [8.794, 3.732, 10.888], [7.103, 7.134, 5.45], [7.056, 6.442, 12.467], [1.957, 2.213, 5.114], [2.091, 5.137, 13.67], [1.336, 4.87, 5.631], [5.906, 9.492, 9.753], [9.184, 6.29, 14.19], [3.627, 2.926, 11.856], [9.545, 7.431, 9.878], [2.89, 1.595, 9.479], [6.975, 0.79, 11.288], [4.669, 2.91, 18.295], [8.068, 9.506, 19.796], [8.009, 6.271, 20.057], [1.036, 6.964, 22.261], [9.783, 1.215, 18.204], [4.498, 4.197, 19.938], [8.035, 5.598, 23.737], [9.786, 4.299, 23.366], [4.538, 1.714, 22.264], [4.538, 5.595, 23.733], [9.896, 5.59, 19.583], [0.781, 9.47, 19.582], [9.765, 0.29, 16.231], [6.351, 9.095, 16.407], [6.284, 9.547, 23.363], [6.288, 4.302, 23.364], [2.598, 6.654, 18.095], [6.446, 0.162, 19.637], [6.284, 8.075, 21.971], [0.977, 4.312, 19.718], [1.035, 1.713, 22.266], [1.117, 1.492, 20.099], [1.034, 8.404, 23.786], [8.034, 0.346, 23.741], [4.328, 7.734, 18.247], [9.671, 0.064, 19.811], [9.784, 9.549, 23.364], [2.787, 2.824, 21.98], [9.786, 2.825, 21.978], [8.033, 8.404, 23.783], [4.539, 3.155, 23.791], [3.109, 1.413, 18.004], [8.543, 2.177, 16.235], [2.97, 4.03, 18.016], [4.563, 1.166, 20.117], [4.532, 0.345, 23.736], [9.786, 8.074, 21.974], [2.786, 8.076, 21.974], [2.939, 9.229, 18.433], [8.035, 6.963, 22.259], [2.728, 5.258, 19.624], [5.414, 0.072, 15.486], [4.535, 6.963, 22.26], [2.787, 4.299, 23.366], [1.038, 1.386, 16.063], [1.036, 5.594, 23.734], [9.798, 0.032, 14.335], [6.147, 5.469, 19.666], [6.708, 3.815, 18.777], [5.209, 3.466, 16.497], [1.1, 8.022, 18.252], [1.003, 6.828, 20.118], [8.036, 3.156, 23.791], [10.029, 6.771, 17.909], [9.783, 5.546, 21.779], [3.204, 1.818, 14.278], [8.036, 1.712, 22.266], [8.131, 9.805, 16.756], [1.035, 3.152, 23.794], [2.778, 0.297, 21.78], [4.492, 6.824, 20.146], [2.786, 5.548, 21.78], [9.781, 0.296, 21.781], [2.682, 0.317, 19.64], [4.535, 8.403, 23.787], [6.283, 0.297, 21.78], [8.131, 2.523, 18.18], [5.752, 9.2, 18.418], [1.033, 0.344, 23.738], [6.287, 5.547, 21.776], [6.288, 2.826, 21.977], [2.784, 9.55, 23.364], [6.358, 1.397, 18.034], [6.997, 7.319, 15.843], [7.17, 4.837, 14.712], [1.114, 2.783, 17.938], [9.329, 4.181, 18.149], [1.625, 1.223, 11.671], [2.048, 9.712, 13.926], [5.61, 2.856, 13.458], [4.425, 8.121, 16.321], [8.047, 1.581, 20.111], [5.614, 6.173, 17.865], [0.375, 8.132, 14.315], [6.46, 2.087, 15.257], [0.586, 9.096, 16.591], [1.01, 3.949, 13.706], [0.856, 1.726, 13.772], [2.496, 9.566, 11.775], [3.11, -0.022, 15.778], [5.053, 5.857, 15.448], [8.508, 5.894, 16.323]]}, "notes_on_the_results": {"known_limit": "Where our DFT code holds a lanthanide's 4f shell in the core, it uses pslibrary's PAW files with an added f projector. That projector was set by agreement with VASP, so a repeat in VASP isn't wholly independent. "}, "run_times": ["melt and quench of 2 cells with the learned potential PET-MAD, 64 runs (164 atoms): 1,916 to 7,999 s each on 4 vCPUs (AMD EPYC, Intel Xeon).", "r²SCAN relaxation in VASP, 128 runs (164 atoms): 861 to 7,116 s each on 16 vCPUs (AMD EPYC, Intel Xeon).", "HSE06 single point in VASP, 4 runs (164 atoms): 1,146 to 2,007 s each on 16 vCPUs (AMD EPYC)."]}